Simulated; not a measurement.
{"formula": "K2LiGaAs2", "space_group": "Cmce", "property": "band gap", "method": {"name": "HSE06, without phonons or spin–orbit coupling, but for the values that name the coupling", "program": "dft", "known_error": "In our tests on 150 semiconductors to which it gave 1 to 4 eV, HSE06 missed the measured gap by 0.3 eV on average, and was up to about 1 eV too narrow in ionic ones."}, "notes": ["In our tests on 16 gaps under 4 eV, HSE06 with the coupling was 0.2 eV narrower than measured on average, and it can be 1 eV narrower in an ionic crystal.", "Coordinates of k are in the reciprocal axes of the conventional cell."], "structure": {"cell": {"a": 12.453, "b": 15.299, "c": 6.23}, "sites": [["K", "8e", 0.25, 0.1731, 0.25], ["K", "8f", 0, 0.1716, 0.7184], ["Li", "8d", 0.3798, 0, 0], ["Ga", "8d", 0.1317, 0, 0], ["As", "8e", 0.25, 0.407, 0.25], ["As", "8f", 0, 0.0926, 0.2111]], "relaxed_in": "r²SCAN", "starting_structure": "a measured one from the Crystallography Open Database"}, "values": {"band_gap_eV": 1.55, "gap_type": "indirect", "valence_top_at": "zone-boundary point k = (0, 1, 0)", "conduction_bottom_at": "Γ", "least_direct_gap_eV": 1.58, "least_direct_gap_at": "Γ", "band_gap_with_spin_orbit_eV": 1.5}, "ground_state": {"method": "r²SCAN", "program": "dft", "energy_above_hull_meV_per_atom": 0, "band_gap_eV": 1.31, "magnetic_order": "none"}, "notes_on_the_results": {"notes": ["The gap with spin–orbit coupling is HSE06's, less the 0.05 eV that the coupling takes from the gap in r²SCAN on this structure."]}, "run_times": {"this_property": ["HSE06 single point with band energies (24 atoms, 45 k-points, bands at 2 k-points): 66 s on 32 vCPUs (AMD EPYC).", "r²SCAN+SOC single point with band energies (24 atoms, 16 k-points, with a search for the band edges over many further k-points): 27 s on 16 vCPUs (AMD EPYC).", "Together these used 42 vCPU-minutes.", "Of these, the runs added for a study of the band edges with spin–orbit coupling (methods run: r²SCAN+SOC) used 7.2 vCPU-minutes.", "A calculation may also rest on runs that weren't added for it."]}}